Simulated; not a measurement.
{"formula": "CsAgSe", "space_group": "Cmcm", "property": "electric field gradients and quadrupole couplings", "method": {"name": "r²SCAN+rVV10", "program": "dft", "known_error": "In our tests on 74 crystals, 83 quadrupole couplings of various elements lay typically 10% from the measured ones, and within 25% four times in five, though small ones can be far off."}, "notes": ["The gradients are for atoms at rest. Vzz is the tensor's principal value of largest size. A coupling is the size of eQVzz/h, for the isotope's tabulated quadrupole moment Q (Stone, IAEA, INDC(NDS)-0833, 2021).", "The remaining notes are on the crystal's structure and ground state.", "r²SCAN+rVV10 puts Cu's and Ag's filled d levels too high, so such a compound's gap is typically 0.6 to 1.1 eV too narrow, and can close."], "caution": "Some of these results are doubtful; see the notes after them.", "structure": {"cell": {"a": 5.178, "b": 16.104, "c": 5.543}, "sites": [["Cs", "4c", 0, 0.3492, 0.25], ["Ag", "4a", 0, 0, 0], ["Se", "4c", 0, 0.128, 0.25]], "relaxed_in": "r²SCAN+rVV10", "starting_structure": "a calculated one from the Open Quantum Materials Database"}, "values": {"sites": {"Cs": {"Vzz_1e21_V_per_m2": 4.85, "asymmetry": 0.56, "Vzz_axis": "along b (towards a neighbouring Se)", "isotope": "133Cs", "quadrupole_coupling_size_MHz": 0.403, "highest_NQR_line_MHz": 0.083}, "Ag": {"Vzz_1e21_V_per_m2": -19.8, "asymmetry": 0.18}, "Se": {"Vzz_1e21_V_per_m2": -17.9, "asymmetry": 0.92}}}, "ground_state": {"method": "r²SCAN+rVV10", "program": "dft", "energy_above_hull_meV_per_atom": 7, "magnetic_order": "none"}, "notes_on_the_results": {"notes": ["Where the asymmetry is near 1, Vzz's sign and axis say little."]}, "run_times": {"this_property": ["r²SCAN+rVV10 single point with electric field gradients (6 atoms, 200 k-points): 17 s on 4 vCPUs (Intel Xeon)."]}}